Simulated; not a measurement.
{"formula": "Rb5Hf2F13", "space_group": "C2/m", "property": "relaxed structure and formation energy", "method": {"name": "r²SCAN", "program": "dft", "known_error": "On oxides and halides in our tests, it missed measured formation enthalpies by 0.07 eV per atom and volumes by 1% on average. Its competing phases and elements may have used any of our builds. Put on one zero, their energies agreed within 0.13 meV per atom in nine of ten, but about one magnetic run in fifty ended in another state."}, "notes": ["A learned potential took the relaxation's first steps, and DFT finished it. No distortion of lower symmetry was looked for, except any that an order of spins or orbitals brings, so the crystal may be unstable against one.", "The values with spin–orbit coupling rest on a further run, with no atom moved. All the others leave it out.", "The hull is built from a list of measured and predicted phases of these elements, in the same method. Most of those were relaxed by a learned potential and then loosely by DFT, which in a few left the potential's cell as it was.", "In our tests the cohesive energies of 22 transition metals missed by 0.4 eV per atom on average, and a compound carries its elements' errors in proportion.", "A label such as Rb1 counts that element's sites, in the structure's order.", "The formation energy is relative to bcc Rb, hcp Hf and F₂ molecules.", "Our list of phases has no other structure of this formula, so none was compared.", "The gap of a halide in r²SCAN is typically 25 to 35% too narrow, by our tests."], "structure": {"cell": {"a": 12.953, "b": 6.39, "c": 9.191, "beta": 97.94}, "sites": [["Rb", "2a", 0, 0, 0], ["Rb", "4i", 0.1531, 0, 0.4283], ["Rb", "4i", 0.2781, 0, 0.84], ["Hf", "4i", 0.4275, 0, 0.2688], ["F", "2d", 0, 0.5, 0.5], ["F", "8j", 0.0464, 0.2934, 0.2572], ["F", "8j", 0.1305, 0.3065, 0.9022], ["F", "8j", 0.1666, 0.2954, 0.6392]], "relaxed_in": "r²SCAN", "before_relaxation": {"source": "a guess, made by putting other elements into another crystal's structure, and relaxing or resizing it with learned potentials", "space_group": "C2/m", "cell": {"a": 12.942, "b": 6.297, "c": 9.276, "beta": 98.04}, "sites": [["Rb", "2a", 0, 0, 0], ["Rb", "4i", 0.1543, 0, 0.428], ["Rb", "4i", 0.2789, 0, 0.8428], ["Hf", "4i", 0.4281, 0, 0.2699], ["F", "2d", 0, 0.5, 0.5], ["F", "8j", 0.0475, 0.2916, 0.2569], ["F", "8j", 0.1298, 0.3042, 0.9003], ["F", "8j", 0.1667, 0.2921, 0.6403]]}}, "values": {"formation_energy_eV_per_atom": -3.618, "energy_above_hull_meV_per_atom": 2, "cohesive_energy_eV_per_atom": 5.01, "band_gap_eV": 7.02, "gap_is_direct": false, "least_direct_gap_eV": 7.06, "density_g_per_cm3": 4.55, "volume_Å3_per_atom": 18.83, "magnetic_order": "none", "formation_energy_with_spin_orbit_eV_per_atom": -3.616, "band_gap_with_spin_orbit_eV": 7.02, "least_direct_gap_with_spin_orbit_eV": 7.06, "dimensions_of_bonding": 3, "is_polar": false, "nearest_neighbours_Å": {"Hf–F": 2.04, "Rb–F": 2.69}, "neighbours": {"Rb1": "8 F (4 at 2.81 and 4 at 3.01 Å)", "Rb2": "6 F (2 at 2.69, 2 at 2.70 and 2 at 2.82 Å) [distorted RbF₆ trigonal prism]", "Rb3": "8 F (2 at 2.79, 2 at 2.85 and 4 at 2.88 Å) [distorted RbF₈ cube]", "Hf": "7 F at 2.04 to 2.20 Å", "F1": "2 Hf at 2.20 Å (180° apart)", "F2, F3 and F4": "1 Hf at 2.04 to 2.06 Å and 3 Rb at 2.69 to 3.01 Å"}, "shortest_distances_of_other_pairs_Å": {"Rb–Rb": 3.9}, "lowest_mixture_of_other_formulas": [{"formula": "Rb3HfF7", "space_group": "Cm", "share_of_atoms": 0.55, "formation_energy_eV_per_atom": -3.553, "structure_is_by_analogy": true}, {"formula": "Rb2HfF6", "space_group": "P-3m1", "share_of_atoms": 0.45, "formation_energy_eV_per_atom": -3.701, "structure_is_from": "the Materials Project"}], "energy_above_that_mixture_meV_per_atom": 2}, "notes_on_the_results": {"notes": ["Through its 7 F, Hf shares a corner with 1 Hf. That count leaves out Rb.", "The relaxed crystal is itself among the listed phases, one built by analogy with a form of Na₅Hf₂F₁₃.", "No moments survive from a start with parallel spins.", "The band gap is indirect, from the zone-boundary point k = (1, 0, −0.5) to Γ. The least direct gap lies at Γ. Here k is in the reciprocal axes of the conventional cell."]}, "run_times": {"relaxation_and_ground_state": ["The learned potential PET-MAD, first guess at the structure, which DFT may not use (20 atoms): 14 s on 4 vCPUs (Intel Xeon).", "r²SCAN single point, 2 runs (20 atoms): 12 s (18 k-points) and 39 s (30 k-points, spin-polarised) on 4 vCPUs (Intel Xeon).", "r²SCAN single point (20 atoms, 108 k-points): 7 s on 16 vCPUs (AMD EPYC).", "r²SCAN relaxation (20 atoms, 30 k-points, 5 steps): 15 s on 16 vCPUs (Intel Xeon).", "r²SCAN single point with band energies (20 atoms, 30 k-points, bands at 66 k-points): 7 s on 16 vCPUs (AMD EPYC).", "r²SCAN single point with band energies (20 atoms, 30 k-points, bands at 10 k-points): 21 s on 4 vCPUs (Intel Xeon).", "r²SCAN+SOC single point with band energies (20 atoms, 18 k-points, bands at 10 k-points): 15 s on 16 vCPUs (AMD EPYC).", "Together these used 17 vCPU-minutes."]}}